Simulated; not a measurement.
{"formula": "Cs2RbRhF6", "space_group": "Fm-3m", "property": "electric field gradients and quadrupole couplings", "method": {"name": "r²SCAN", "program": "dft", "known_error": "In our tests on 74 crystals, 83 quadrupole couplings of various elements lay typically 10% from the measured ones, and within 25% four times in five, though small ones can be far off."}, "notes": ["The gradients are for atoms at rest. Vzz is the tensor's principal value of largest size.", "The remaining notes are on the crystal's structure and ground state.", "In our tests on compounds of Rh, Ir, Pd, Pt or Au with oxygen or a halogen, the gap in r²SCAN was typically 30 to 50% narrower than HSE06's, which may itself be too wide."], "values": {"sites": {"Cs": {"Vzz_1e21_V_per_m2": 0.0}, "Rb": {"Vzz_1e21_V_per_m2": 0.0}, "Rh": {"Vzz_1e21_V_per_m2": 0.0}, "F": {"Vzz_1e21_V_per_m2": 13.3, "asymmetry": 0.0, "Vzz_axis": "along ⟨100⟩ (towards a neighbouring Rh)"}}}, "structure": {"cell": {"a": 9.25}, "sites": [["Cs", "8c", 0.25, 0.25, 0.25], ["Rb", "4a", 0, 0, 0], ["Rh", "4b", 0.5, 0.5, 0.5], ["F", "24e", 0.2853, 0, 0]], "relaxed_in": "r²SCAN", "starting_structure": "a calculated one from the Open Quantum Materials Database"}, "ground_state": {"method": "r²SCAN", "program": "dft", "energy_above_hull_meV_per_atom": 0, "magnetic_order": "none"}, "notes_on_the_results": {"notes": ["Among the atoms of F, Vzz lies along 3 different directions.", "By Löwdin's projections, F's p orbital along the axis of Vzz holds 1.75 electrons, and the two across it 1.93 each on average. These counts move charge from anions to cations, so they compare only between sites with like neighbours, and to about 0.03 electron. In our tests an imbalance of under 0.2 electron followed the gradient poorly."]}, "run_times": {"this_property": ["r²SCAN single point with electric field gradients (10 atoms, 6×6×6 k-mesh): 5 s on 4 vCPUs (AMD EPYC).", "r²SCAN single point (10 atoms, 6×6×6 k-mesh): 5 s on 4 vCPUs (AMD EPYC).", "Together these used 40 vCPU-seconds."]}}